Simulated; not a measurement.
{"formula": "CsBa2Nb3O10", "space_group": "P4/mmm", "property": "Seebeck coefficient against doping and temperature", "of": {"carriers": "holes"}, "method": {"name": "Boltzmann equation at a constant relaxation time, on r²SCAN's bands with spin–orbit coupling", "program": "The DFT code and BoltzTraP2 26.3.1", "known_error": "In our only tests with gaps over 1 eV in r²SCAN, on three oxides and TiCoSb, whose gaps reach 2.2 eV, it fell short of all 14 measured coefficients, typically by a third. Our checks add no k-points between the lines that a note describes, so a value can occasionally be off by several times what they show, above all where many bands cross near an edge, as in a supercell."}, "notes": ["Each mass is that of one parabolic band with as many holes and the same conductivity or Seebeck coefficient.", "While one sign of carrier conducts, the coefficient depends on how the relaxation time changes with energy, and not on its length. The second set of values has scattering in proportion to the density of states, which in doped crystals missed measurements by more, nearly always falling short, and sometimes had the wrong sign.", "Doping only moves the Fermi level in the static crystal's bands, which is crude at 10²¹ per cm³. Phonon drag and polarons are left out, and whether the crystal can be so doped or so heated isn't calculated.", "The remaining notes are on the crystal's structure and ground state.", "The gap in r²SCAN is typically 20 to 30% too narrow, by our tests."], "caution": "Some of these results are doubtful; see the notes after them.", "values": {"net_doping_per_cm3": [1e+18, 1e+19, 1e+20, 1e+21], "seebeck_coefficient_microvolt_per_K": {"300 K": [619, 421, 226, 88], "600 K": [718, 520, 325, 154], "900 K": [777, 579, 382, 196]}, "seebeck_coefficient_with_scattering_by_density_of_states_microvolt_per_K": {"300 K": [594, 396, 195, 26], "600 K": [659, 460, 263, 90], "900 K": [713, 515, 318, 137]}, "seebeck_coefficient_by_axis_microvolt_per_K": {"a": {"300 K": [619, 421, 226, 88], "600 K": [718, 520, 325, 154], "900 K": [777, 579, 382, 196]}, "c": {"300 K": [null, null, null, 207], "600 K": [986, 787, 585, 363], "900 K": [null, null, null, null]}}, "conductivity_over_relaxation_time_1e18_per_ohm_m_s": {"300 K": [0.014, 0.14, 1.4, 11], "600 K": [0.012, 0.12, 1.2, 11], "900 K": [0.011, 0.11, 1.0, 9.7]}, "conductivity_over_relaxation_time_by_axis_1e18_per_ohm_m_s": {"a": {"300 K": [0.021, 0.21, 2.1, 17], "600 K": [0.018, 0.18, 1.8, 16], "900 K": [0.016, 0.16, 1.6, 15]}, "c": {"300 K": [null, null, null, 0.0079], "600 K": [1.2e-05, 0.00013, 0.0013, 0.023], "900 K": [null, null, null, null]}}, "undoped_seebeck_coefficient_microvolt_per_K": {"900 K": -726}, "undoped_seebeck_coefficient_with_scattering_by_density_of_states_microvolt_per_K": {"900 K": -1070}, "undoped_seebeck_coefficient_by_axis_microvolt_per_K": {"a": {"900 K": -727}, "c": {"900 K": null}}, "undoped_conductivity_over_relaxation_time_1e18_per_ohm_m_s": {"900 K": 8.4e-05}, "undoped_conductivity_over_relaxation_time_by_axis_1e18_per_ohm_m_s": {"a": {"900 K": 0.00013}, "c": {"900 K": null}}, "undoped_carriers_of_each_sign_per_cm3": {"900 K": 1200000000000000.0}, "fermi_level_below_the_valence_band_top_eV": {"300 K": [-0.13, -0.07, -0.01, 0.11], "600 K": [-0.32, -0.2, -0.07, 0.08], "900 K": [-0.52, -0.35, -0.16, 0.04]}, "conductivity_mass_in_electron_masses": {"300 K": [2.0, 2.0, 2.0, 2.5], "600 K": [2.3, 2.3, 2.4, 2.6], "900 K": [2.7, 2.7, 2.7, 2.9]}, "seebeck_mass_in_electron_masses": {"300 K": [2.7, 2.6, 2.6, 3.1], "600 K": [2.9, 2.9, 2.9, 3.2], "900 K": [3.0, 3.0, 3.0, 3.1]}, "highest_power_factor_over_relaxation_time_1e10_W_per_m_K2_s": {"300 K": 8.7, "600 K": 25, "900 K": 37}, "doping_at_that_power_factor_per_cm3": {"300 K": 1e+21, "600 K": 1e+21, "900 K": 1e+21}, "seebeck_coefficient_at_that_power_factor_microvolt_per_K": {"300 K": 88, "600 K": 154, "900 K": 196}, "with_a_coefficient_of_at_least_100_microvolt_per_K": {"highest_power_factor_over_relaxation_time_1e10_W_per_m_K2_s": {"300 K": 8.0}, "doping_at_that_power_factor_per_cm3": {"300 K": 7e+20}, "seebeck_coefficient_at_that_power_factor_microvolt_per_K": {"300 K": 101}}, "gap_of_these_bands_eV": 1.89}, "structure": {"cell": {"a": 3.977, "c": 15.78}, "sites": [["Cs", "1a", 0, 0, 0], ["Ba", "2g", 0, 0, 0.3566], ["Nb", "1d", 0.5, 0.5, 0.5], ["Nb", "2h", 0.5, 0.5, 0.2101], ["O", "2e", 0, 0.5, 0.5], ["O", "2h", 0.5, 0.5, 0.0991], ["O", "2h", 0.5, 0.5, 0.3755], ["O", "4i", 0, 0.5, 0.2349]], "relaxed_in": "r²SCAN", "starting_structure": "a measured one from the Crystallography Open Database"}, "ground_state": {"method": "r²SCAN", "program": "dft", "energy_above_hull_meV_per_atom": 0, "magnetic_order": "none"}, "notes_on_the_results": {"notes": ["The bands have a gap of 1.89 eV, against a gap of 1.89 eV without spin–orbit coupling.", "The sums count the calculated bands' states within 1.2 eV of the band edges, with BoltzTraP2's limit on the Fermi function's argument (fd._FD_XMAX) set to 60. For the second set, our script finds the mean squared velocity at each energy in bins of 0.005 meV, on up to eight randomly shifted k-meshes.", "BoltzTraP2 interpolated the bands from 351 k-points that symmetry leaves distinct, and misses further points near the edges by about 1 meV. The crystal's lattice planes lie up to 15.8 Å apart, so each k-point near a band edge was put on a line of 16 across the zone, at right angles to those planes. As a check, the sums were repeated with lines of half as many, and with a Fourier series that is smoother from one line to the next, each time with other random shifts. That changes the given tables of Seebeck coefficients and conductivities by 3% or less, with a coefficient's size taken as at least 86 μV/K and at most 500. Any that it changes by over 5%, or doesn't give, is null, as is an axis's coefficient wherever its conductivity is. So is any mass or power factor that rests on one, or itself changes by over 10%, or whose best doping isn't settled.", "The undoped values hang on the gap, and the coefficient above all on the assumption that electrons and holes have the same relaxation time. At 900 K they hold only for a perfect crystal, since a real one's defects can outnumber so few carriers. At 300 and 600 K so few carriers cross the gap that they aren't given.", "The values without an axis are for grains of all orientations side by side. It can conduct under 5% as well along c as it does at best, so the coefficient there is of little use.", "The highest power factor is sought among the dopings of 10¹⁷ to 10²¹ per cm³ that give the coefficient the carriers' own sign, and leave the Fermi level within 0.5 eV of the gap. At 300, 600 and 900 K it is still rising at one of those limits. At 300 K its coefficient is under 100 μV/K in size, so the carriers' own conduction of heat would leave a poor thermoelectric."]}, "run_times": {"this_property": ["r²SCAN+SOC single point with band energies, 3 runs (16 atoms, 32 k-points): from 11 s (bands at 30 k-points) to 28 s (bands at 73 k-points) on 16 vCPUs (AMD EPYC), summing to 52 s.", "r²SCAN+SOC single point with band energies, 2 runs (16 atoms, 32 k-points, bands at 129 k-points): 61 to 95 s each on 16 vCPUs (Intel Xeon).", "BoltzTraP2, band interpolation and Boltzmann transport, 3 runs (16 atoms, 15 bands): from 18 s (191 irreducible k-points) to 31 s (351 irreducible k-points) on 4 vCPUs (AMD EPYC), summing to 73 s.", "Together these used 60 vCPU-minutes."]}}